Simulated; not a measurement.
{"property": "migration barrier of a dopant or an impurity", "host": "BAs", "host_structure": "zinc-blende", "guest": "Ti", "defect": "interstitial Ti", "charge": 1, "unpaired_electrons": 3, "choice_of_charge": "A rough first look in r²SCAN tried the charges +4, +3, +2, +1 and 0. This one was taken as the lowest of those over part of the gap. It needn't be the stable one at a given Fermi level.", "definition": "The highest point of the lowest path that was found on which the guest can travel without end in at least one direction, counted from the defect's lowest form (a form is a relaxed local minimum), at a fixed charge and spin. As for diffusion in equilibrium, the path needn't pass through that form, though a guest that starts there has to get out of it first. The guest may take a host atom's site while that atom stays beside it (within 3.3 Å for the lowest form, unless the path has a lower one, and about 4.7 Å on the way, or 0.3 Å more in the larger cell). It leaves out the energy to form the defect, and any trapping at others.", "method": "Plane-wave PAW DFT in our DFT code, on the host's r²SCAN lattice, with the supercell fixed and all atoms free. Forms were relaxed from many starts and joined by climbing-image elastic bands, in r²SCAN at 420 eV, in 64 sites with 2×2×2 k-points. The search then went on from its low forms and hops in 216 sites with one mean-value k-point. In all it took 102 relaxations and 48 bands in r²SCAN. r²SCAN's barrier is from single points on the deciding structures, at 520 eV with 2×2×2 k-points. HSE06's adds to each of those the change from r²SCAN to HSE06 in the 64-site cell, where both relaxed the forms and the bands. HSE06 had no search of its own. The number of unpaired electrons was held, and a path on which it changes could be lower. A charged cell has a uniform background, and no correction, which would nearly cancel in a barrier. There is no zero-point, thermal, spin–orbit or added dispersion term.", "known_errors": "Against measured barriers of interstitials, r²SCAN missed 13 in covalent semiconductors, mostly silicon, by 0.11 eV on average (at worst 0.75 too low); 5 of H, Li and He in TiO₂, SnO₂ and In₂O₃ by 0.42 eV on average (at worst 1.15 too low); and 10 loosely measured ones, most in nitrides, by 0.43 eV on average (at worst 1.15 too low). HSE06 did about as well. None was of a halogen or in HfO₂, ZrO₂ or Al₂O₃, and a measured barrier can include trapping or be along a harder direction. The search can miss a lower form or path. A second one, with other random starts and twice the effort, moved 3 of 97 barriers by over 0.1 eV. VASP, on the same structures, came within 0.02 eV of 18 r²SCAN barriers of closed-shell defects in hosts with a gap, on average, and 0.11 at worst.", "doubts": ["Some of these results are doubtful; see the notes after them."], "migration_barrier_eV": {"r2SCAN": 3.35, "HSE06": 3.4}, "r2SCAN_barrier_is_for_travel": "in all three dimensions", "directions": {"about": "These are r²SCAN's as relaxed, and those by extent count from form A. Directions and planes are in the conventional cell, and stand for their equivalents, which together may span more dimensions than one path does. All but the lowest had a lighter search, and so are upper bounds.", "r2SCAN_barriers_by_extent_of_travel_eV": {"in all three dimensions": 3.35}}, "path": {"about": "Structures and energies here are r²SCAN's as relaxed, before the final single points, and energies count from form A. A letter stands for all of a form's copies by symmetry, and a hop may be taken either way. Up to five of the lowest forms are listed, with those on the path. Other atoms than those named may lie well off their sites.", "forms": {"A": {"r2SCAN_energy_eV": 0.0, "is": "Ti between the sites. Nearest to the guest are 4 B at 2.15 to 2.16 Å and 6 As at 2.54 Å."}, "B": {"r2SCAN_energy_eV": 1.94, "is": "Ti between the sites. Nearest to the guest are 4 As at 2.28 Å and 6 B at 2.47 Å."}}, "hops": [{"hop": 1, "between": ["A", "B"], "largest_moves": "Ti by 2.1 Å", "r2SCAN_energies_along_it_eV": [0.0, 0.53, 2.5, 3.35, 2.53, 1.94], "is_the_highest": true, "its_moments_or_occupations_change_on_the_way": true}], "a_sequence_of_hops_that_repeats": [1, 1], "at_the_highest_saddle": "Nearest to the guest are 3 B at 2.17 to 2.20 Å and 3 As at 2.28 to 2.32 Å."}, "other_spins_with_energies_over_this_lowest_form": [{"unpaired_electrons": 1, "lowest_form_eV": {"r2SCAN": 0.24, "HSE06": 0.26}, "top_of_its_path_eV": {"r2SCAN": 2.75, "HSE06": 2.76}}], "r2SCAN_as_relaxed_by_sites_in_the_supercell_eV": {"64": 3.43, "216": 3.35, "64, for the larger cell's form and saddle": 3.43}, "structures": {"about": "The cells are the host's r²SCAN ones. The atoms are those within 4.5 Å of the guest, in Å from it, as r²SCAN relaxed them. The saddle needn't lie beside the lowest form.", "space_group": "F-43m (216)", "conventional_cell_ang": [[4.784, 0.0, 0.0], [0.0, 4.784, 0.0], [0.0, 0.0, 4.784]], "supercell_ang": [[0.0, -14.351, 0.0], [-14.351, 0.0, 0.0], [0.0, 0.0, -14.351]], "lowest_form": ["Ti 0.00 0.00 0.00", "B -1.24 1.24 -1.24", "B 1.25 1.25 1.25", "B -1.24 -1.25 1.25", "B 1.25 -1.25 -1.25", "As 0.00 2.54 0.00", "As -2.54 0.00 0.00", "As 0.00 0.00 -2.54", "As 2.54 0.00 0.00", "As 0.00 0.00 2.54", "As 0.00 -2.54 0.00", "B 1.22 3.63 -1.22", "B -1.22 3.63 1.22", "B -3.63 -1.22 -1.22", "B -3.63 1.22 1.22", "B 1.22 1.22 -3.63", "B -1.22 -1.22 -3.63", "B 3.63 1.22 -1.22", "B 1.22 -1.22 3.63", "B 3.63 -1.22 1.22", "B -1.22 1.22 3.63", "B 1.22 -3.63 1.22", "B -1.22 -3.63 -1.22", "As 2.40 2.40 -2.40", "As -2.40 2.40 2.40", "As 2.40 -2.40 2.40", "As -2.40 -2.40 -2.40", "As -2.42 2.42 -2.42", "As 2.42 2.42 2.42", "As -2.42 -2.42 2.42", "As 2.42 -2.42 -2.42"], "highest_saddle": ["Ti 0.00 0.00 0.00", "B -2.02 0.65 -0.45", "B 0.55 0.52 2.04", "B 0.64 -2.05 -0.48", "As -0.74 -0.81 -2.01", "As -0.81 2.01 0.81", "As 2.02 -0.83 0.80", "As 1.68 1.65 -1.67", "B 0.50 2.94 -0.47", "B 2.98 0.47 -0.47", "B 0.52 0.48 -2.98", "As -3.09 -0.68 0.72", "B -1.84 -1.87 1.90", "As -0.65 -3.11 0.72", "As -0.67 -0.70 3.16", "As -3.12 1.75 -1.70", "As 1.74 1.72 3.15", "As 1.77 -3.15 -1.71", "B -1.95 -2.00 -3.00", "B -1.98 3.03 2.03", "B 3.04 -2.00 2.01", "As -0.69 4.11 -1.69", "B -1.87 2.90 -2.88", "As -0.69 1.71 -4.10"]}, "notes_on_the_results": {"doubts": ["If the spin changes on the way, to 1 unpaired electrons, the barrier in r²SCAN could be as low as 2.75 eV. The crossing between the spins wasn't calculated.", "If the spin changes on the way, to 1 unpaired electrons, the barrier in HSE06 could be as low as 2.76 eV. The crossing between the spins wasn't calculated."]}, "warnings_in_any_run_including_those_set_aside": {"cutoff_below_recommended": "The cutoff of 420 eV is below the recommended 500 eV.", "changed_orbitals": "An atom's p, d or f electrons moved to other orbitals or atoms between two SCF runs.", "neb_electronic_states": "The barrier may be based on energies from two different electronic states.", "neb_end_point": "The first end point has a residual force of 0.0837 eV/Å, so the barrier from this end point is underestimated.", "lost_moment": "An atom or the cell lost its initial magnetic moment."}, "run_times": ["a first look at one charge, with several r²SCAN relaxations side by side, in our DFT code (65 atoms): 1,071 s on 16 vCPUs (AMD EPYC).", "a stretch of the search, which is many r²SCAN relaxations and elastic bands, in our DFT code, 7 runs (65 atoms): 3,081 to 7,482 s each on 16 vCPUs (AMD EPYC).", "r²SCAN single point, in our DFT code, 6 runs (65 atoms): 33 to 132 s each on 16 vCPUs (AMD EPYC).", "a stretch of the search, which is many r²SCAN relaxations and elastic bands, in our DFT code, 2 runs (217 atoms): 2,218 to 2,284 s each on 32 vCPUs (AMD EPYC).", "r²SCAN single point, at the higher cutoff and on the finer mesh, in our DFT code, 4 runs (217 atoms): 523 to 1,092 s each on 16 vCPUs (AMD EPYC).", "relaxations in r²SCAN and then in HSE06, in our DFT code, 2 runs (65 atoms): 293 to 699 s each on 16 vCPUs (AMD EPYC).", "elastic bands in r²SCAN and then in HSE06, with their ends' relaxations, in our DFT code, 2 runs (65 atoms): 1,314 to 1,978 s each on 16 vCPUs (AMD EPYC).", "HSE06 single point, in our DFT code, 2 runs (65 atoms): 295 to 301 s each on 16 vCPUs (AMD EPYC).", "elastic bands in r²SCAN and then in HSE06, with their ends' relaxations, in our DFT code (65 atoms): 1,828 s on 32 vCPUs (AMD EPYC)."]}